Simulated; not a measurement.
{"property": "formation energy and charge levels of a defect in a 2D semiconductor or insulator", "host": "monolayer SnS (puckered)", "formula": "SnS", "defect": "a vacancy on a site of S beside a vacancy on a site of S across the layer", "symbol": "v_S–v_S(across)", "series": ["Atoms on a site of S, beside a vacancy on a site of S across the layer, in monolayer SnS, with what is put in changing", "Monolayers with a vacancy on the site of an anion beside a vacancy on the site of an anion across the layer, with the host changing"], "method": "Plane-wave PAW DFT in our DFT code, on a free-standing monolayer that repeats only in its plane, with no symmetry and no vibrations. r²SCAN+rVV10 made 89 rough relaxations in a cell of 48 sites at one k-point, from different sites, remade bonds, random moves and net spins, and from the lowest neutral shapes among 120 relaxations in the learned potential PET-MAD and in another. r²SCAN+rVV10 relaxed the lowest few at each charge in the main cell of 100 sites at Γ, and HSE06, which has no dispersion here, relaxed the lowest few of those, and each charge's shape at the next. r²SCAN+rVV10 also tried HSE06's lowest. rev-vdW-DF2 relaxed only r²SCAN+rVV10's lowest, or failing that HSE06's. Each of these three functionals has its own lattice, which is held. Forces were brought under 0.025 eV/Å. The charges from −2 to +2 were tried. The screened hybrid is a single point on HSE06's structure. It is r²SCAN with a share of exact exchange that follows the sheet's calculated screening, from 10% at short range to 100% at long range. Spin–orbit coupling is only in the values that name it, which are single points with any moment along the normal. Each listed charge's lowest state in the main cell was tested by our DFT code's search for lower electronic states. A charged cell is corrected to a lone defect by our own form of the dielectric-slab correction (after Komsa and others, Phys. Rev. X 4, 031044), with r²SCAN+rVV10's static polarisabilities and the far atoms' potentials.", "lab_check_and_known_error": "This kind missed its lab check for levels, sites and ionisation energies, and passed it for the type of doping. The levels were measured by tunnelling in Mo and W dichalcogenides on substrates, while these sheets are free, and are themselves uncertain by 0.1 to 0.35 eV. With spin–orbit shifts added, HSE06's one-electron levels missed 21 measured depths by 0.30 eV on average (14% of the gap, against a mark of 10%), mostly by being shallower, and ordered 87% of clearly different pairs rightly. Its charge transition levels missed 12 by 0.29 eV (15%), the screened hybrid's by 0.27 (14%), and both ordered only 55% rightly. HSE06 had the measured type of doping in 24 of 26 cases, and the site, shape or spin in 10 of 14, some of them measured on thicker crystals, and two hosts' ionisation energies missed by 3% on average. Before doubtful measurements were set aside those were 25 of 29, 10 of 15 and, for three hosts, 6%. No formation energy was checked against a measurement. In r²SCAN+rVV10, and mostly in Mo and W dichalcogenides, a cell about twice as large moved formation energies and levels by 0.02 eV on average (under 1% of the mean energy or gap), though a shallow carrier's can move by 0.2. In that functional VASP repeated 49 formation energies to 0.02 eV on average (0.7% of their mean size), and 99 levels to under 0.01 eV (0.3% of the gap). In 59 cases from across this kind, a search with three times the starts found an HSE06 state that was over 0.1 eV lower (4% of a typical gap) at 10 of 195 charges, by up to 0.85 eV, though at none in a Mo or W dichalcogenide.", "definitions": "A defect counts as named while its guests stay near their sites and no other atom leaves its own by most of a bond. Other defects of the same atoms, such as swaps, weren't searched in full. Charge transition levels are thermodynamic, between the lowest shapes and spins found at each charge, and include the weakly screened energy of charging a sheet in vacuum. Of the band gaps, only the screened hybrid's and G₀W₀'s have that energy too, so a level just beyond another method's edge (a negative depth) can be inside a free sheet's gap. The screened hybrid's depths can be a few tenths of an eV too large, as its gap is mostly wider than G₀W₀'s and lacks spin–orbit coupling. A substrate or a dielectric would narrow the gap, and make donors and acceptors shallower. A carrier spreads over the cell if its mean weight on the outer half of the atoms is over 60% of that on all. A charge that is only such a carrier isn't counted, and a method that doesn't hold a charge has no value for its levels. A defect that is positive at mid-gap acts as a donor, and one that is negative as an acceptor, while a neutral one may still be a deep trap. There two charges are given where a level lies within 0.1 eV, and a neutral defect's spread carrier counts as given up. The screening length is 2π times the in-plane polarisability. One-electron levels are Kohn–Sham eigenvalues above that method's valence band, aligned by the far atoms with no charge correction. They're among the ten bands on either side of the last filled one, less those that spread over the cell. Without spin or spin–orbit coupling each holds two electrons. HSE06's solid reservoirs have r²SCAN+rVV10's cells, which are scaled to its own minimum unless they hold layers, chains or molecules. In a limit that is rich in one of the host's elements, the monolayer sets the other's, and no further compound is considered. A method in which the monolayer is unstable against its elements has no such limits. Heights count from the bent sheet, and nearest atoms are in Å from the defect's middle, with z along the normal. Moments are Hirshfeld's. A small v is a vacancy.", "notes": ["v_S–v_S(across)(+2) bends or strains the whole cell, so its energy depends on the cell's size.", "v_S–v_S(across)(+2) fits the model of its charge poorly, so its correction is less sure.", "v_S–v_S(across)(-1) bends or strains the whole cell, so its energy depends on the cell's size.", "v_S–v_S(across)(-2) bends or strains the whole cell, so its energy depends on the cell's size.", "v_S–v_S(across)(-2) fits the model of its charge poorly, so its correction is less sure.", "The charge +3 wasn't tried, and may be stable too.", "In HSE06 the charge -1 is stable over less than 0.15 eV, which is within the method's error."], "host_values": {"lattice_constants_Å": {"HSE06": [3.965, 4.439], "r²SCAN+rVV10": [3.959, 4.353], "rev-vdW-DF2": [4.053, 4.243]}, "bonds_in_HSE06_Å": {"Sn–S": [2.57, 2.66]}, "band_gap_eV": {"HSE06": 2.23, "screened hybrid": 3.08, "r²SCAN+rVV10": 1.87, "rev-vdW-DF2": 1.51, "r²SCAN+rVV10 with spin–orbit coupling": 1.79, "G₀W₀ from r²SCAN, on HSE06's structure": 3.07}, "valence_band_from_the_vacuum_eV": {"HSE06": -5.21, "screened hybrid": -5.67, "r²SCAN+rVV10": -4.95, "rev-vdW-DF2": -4.79, "r²SCAN+rVV10 with spin–orbit coupling": -4.96}, "static_screening_length_in_r²SCAN+rVV10_Å": 79.6, "carriers_trapped_by_the_perfect_sheet": {"about": "In the same cells and methods, the sheet with no defect was searched for a pair of holes or of electrons that traps itself, from joined atoms and broken bonds, and in HSE06 for a single carrier, from a few distortions. A positive depth means that they are lower trapped than in the band, and a negative one that the state is metastable. No barrier to trapping was calculated, and none of this was checked against a measurement.", "states": [{"carriers": "an electron", "structure_in_HSE06": "Of the host's atoms, these have drawn together: S–Sn from 3.37 to 2.67 Å. Of the host's atoms, these have drawn apart: S–Sn from 2.66 to 3.12 Å, S–Sn from 2.66 to 3.15 Å and S–Sn from 2.66 to 3.26 Å. The sheet bends by 0.3 Å across the cell. The largest moment is 0.31 μB, on Sn.", "transition": "(0/-1)", "below_the_conduction_band_eV": {"HSE06": -0.44, "screened hybrid": -0.01}}, {"carriers": "two electrons", "structure_in_HSE06": "Of the host's atoms, these have drawn together: S–Sn from 3.37 to 2.61 Å, S–Sn from 3.37 to 2.69 Å, S–Sn from 3.37 to 2.75 Å and Sn–Sn from 4.16 to 3.01 Å. Of the host's atoms, these have drawn apart: S–Sn from 2.66 to 3.18 Å, S–Sn from 2.66 to 3.24 Å and S–Sn from 2.66 to 3.52 Å. The sheet bends by 0.4 Å across the cell.", "transition": "(0/-2)", "below_the_conduction_band_eV": {"HSE06": -0.16, "screened hybrid": 0.28, "r²SCAN+rVV10": -0.3}}, {"carriers": "a hole", "structure_in_HSE06": "No bond is made or broken. The sheet bends by 0.2 Å across the cell. The largest moment is 0.32 μB, on Sn.", "transition": "(+1/0)", "above_the_valence_band_eV": {"HSE06": -0.15, "screened hybrid": 0.23}}, {"carriers": "two holes", "structure_in_HSE06": "Of the host's atoms, these have drawn together: S–Sn from 3.37 to 2.60 Å (×2). Of the host's atoms, these have drawn apart: S–Sn from 2.66 to 3.47 Å (×2). The sheet bends by 0.5 Å across the cell.", "transition": "(+2/0)", "above_the_valence_band_eV": {"HSE06": -0.08, "screened hybrid": 0.26, "r²SCAN+rVV10": -0.36}}]}, "formation_energy_eV_per_formula_unit": {"HSE06": -0.82, "r²SCAN+rVV10": -0.77, "rev-vdW-DF2": -0.83}}, "formation_energy_when_neutral_eV": {"from α-S": {"HSE06": 3.96, "r²SCAN+rVV10": 4.14, "rev-vdW-DF2": 3.95}, "Sn-rich": {"HSE06": 2.32, "r²SCAN+rVV10": 2.6, "rev-vdW-DF2": 2.28}, "S-rich": {"HSE06": 3.96, "r²SCAN+rVV10": 4.14, "rev-vdW-DF2": 3.95}}, "energy_to_part_it_into_its_two_neutral_defects_eV": {"HSE06": 0.47, "r²SCAN+rVV10": 0.42, "rev-vdW-DF2": 0.1}, "charge_with_the_Fermi_level_at_mid_gap": {"HSE06": "0", "screened hybrid": "0", "r²SCAN+rVV10": "0", "rev-vdW-DF2": "0"}, "charges_stable_within_the_gap": {"HSE06": [2, 1, 0, -1, -2], "screened hybrid": [2, 1, 0, -1, -2]}, "charge_transition_levels": [{"transition": "(+2/+1)", "from_the_vacuum_eV": {"HSE06": -4.6, "screened hybrid": -4.66, "r²SCAN+rVV10": -4.61, "rev-vdW-DF2": -4.49, "r²SCAN+rVV10 with spin–orbit coupling": -4.62}, "above_the_valence_band_eV": {"HSE06": 0.61, "screened hybrid": 1.01, "r²SCAN+rVV10": 0.34, "rev-vdW-DF2": 0.31, "r²SCAN+rVV10 with spin–orbit coupling": 0.34}, "below_the_conduction_band_eV": {"HSE06": 1.62, "screened hybrid": 2.07, "r²SCAN+rVV10": 1.53, "rev-vdW-DF2": 1.2, "r²SCAN+rVV10 with spin–orbit coupling": 1.45}}, {"transition": "(+1/0)", "from_the_vacuum_eV": {"HSE06": -4.37, "screened hybrid": -4.43, "r²SCAN+rVV10": -4.4, "rev-vdW-DF2": -4.33, "r²SCAN+rVV10 with spin–orbit coupling": -4.41}, "above_the_valence_band_eV": {"HSE06": 0.85, "screened hybrid": 1.24, "r²SCAN+rVV10": 0.56, "rev-vdW-DF2": 0.46, "r²SCAN+rVV10 with spin–orbit coupling": 0.55}, "below_the_conduction_band_eV": {"HSE06": 1.39, "screened hybrid": 1.84, "r²SCAN+rVV10": 1.31, "rev-vdW-DF2": 1.04, "r²SCAN+rVV10 with spin–orbit coupling": 1.24}}, {"transition": "(0/-1)", "from_the_vacuum_eV": {"HSE06": -3.58, "screened hybrid": -3.75, "r²SCAN+rVV10": -3.51, "rev-vdW-DF2": -3.44, "r²SCAN+rVV10 with spin–orbit coupling": -3.54}, "above_the_valence_band_eV": {"HSE06": 1.63, "screened hybrid": 1.93, "r²SCAN+rVV10": 1.44, "rev-vdW-DF2": 1.36, "r²SCAN+rVV10 with spin–orbit coupling": 1.42}, "below_the_conduction_band_eV": {"HSE06": 0.6, "screened hybrid": 1.16, "r²SCAN+rVV10": 0.43, "rev-vdW-DF2": 0.15, "r²SCAN+rVV10 with spin–orbit coupling": 0.37}}, {"transition": "(-1/-2)", "from_the_vacuum_eV": {"HSE06": -3.43, "screened hybrid": -3.49, "r²SCAN+rVV10": -3.54, "rev-vdW-DF2": -3.43, "r²SCAN+rVV10 with spin–orbit coupling": -3.55}, "above_the_valence_band_eV": {"HSE06": 1.78, "screened hybrid": 2.18, "r²SCAN+rVV10": 1.41, "rev-vdW-DF2": 1.36, "r²SCAN+rVV10 with spin–orbit coupling": 1.41}, "below_the_conduction_band_eV": {"HSE06": 0.45, "screened hybrid": 0.9, "r²SCAN+rVV10": 0.46, "rev-vdW-DF2": 0.15, "r²SCAN+rVV10 with spin–orbit coupling": 0.38}}], "agreement_of_the_methods": "HSE06, r²SCAN+rVV10 and rev-vdW-DF2 agree on the sign of the formation energy from the elements, and span 0.19 eV, or 5% of the largest. HSE06, screened hybrid, r²SCAN+rVV10 and rev-vdW-DF2 agree on its charge at mid-gap. From the vacuum, the 4 functionals' (+2/+1) levels span 0.17 eV, or 8% of HSE06's gap. From the vacuum, the 4 functionals' (+1/0) levels span 0.10 eV, or 4% of HSE06's gap. From the vacuum, the 4 functionals' (0/-1) levels span 0.31 eV, or 14% of HSE06's gap. From the vacuum, the 4 functionals' (-1/-2) levels span 0.11 eV, or 5% of HSE06's gap.", "states": [{"charge": 2, "method": "HSE06", "net_spin_μB": 0, "structure": "One Sn lies 1.03 Å inwards and 0.58 Å sideways from a site of S, with 2 S at 2.60 and 2.65 Å and 1 Sn at 3.05 Å. From it, that site's other neighbours are 1 Sn at 4.11 Å. One Sn lies 0.38 Å inwards and 0.37 Å sideways from a site of S, with 2 S at 2.59 Å and 3 Sn at 3.05 (×2) and 3.30 Å. From it, that site's other neighbours are 1 Sn at 3.47 Å. One S lies 0.37 Å inwards and 1.10 Å sideways from a site of S, with 3 Sn at 2.59 (×2) and 2.65 Å. From it, that site's other neighbours are 1 Sn at 4.09 Å. A site of Sn is empty, and around it S–S is 3.72 Å, against 3.96 Å in the perfect sheet. A site of Sn is empty. Of the host's atoms, these have drawn together: S–Sn from 3.37 to 2.61 Å, S–Sn from 3.37 to 2.64 Å, S–Sn from 3.37 to 2.79 Å and S–Sn from 3.37 to 2.80 Å. Of the host's atoms, these have drawn apart: S–Sn from 2.66 to 3.31 Å and S–Sn from 2.66 to 3.40 Å. The sheet bends by 0.3 Å across the cell.", "Bader_charges_e": ["Sn +0.67", "Sn +0.54", "S -1.01"], "one_electron_levels_in_the_gap_eV": {"HSE06": ["0.38: filled, 72% on Sn, 28% on S", "2.07: empty, 74% on Sn, 26% on S"], "r²SCAN+rVV10 with spin–orbit coupling": ["0.23 (×2): filled", "1.63 (×2): empty"]}, "charge_correction_eV": 1.9, "nearest_atoms": ["Sn -0.51 -1.51 0.04", "Sn 1.23 0.83 -0.87", "S -0.18 2.52 0.50", "S 2.74 -0.59 0.72", "S -2.56 -2.85 -0.97", "Sn 1.13 4.74 1.16", "S 1.13 -3.29 -0.89", "Sn -1.15 3.17 -1.82", "Sn 3.27 2.91 -1.81", "Sn -2.97 5.39 1.37", "Sn -3.18 1.36 1.28", "Sn -2.73 -3.62 1.53", "Sn 3.14 -1.77 -1.57", "S -2.52 5.28 -1.14", "Sn 1.21 -3.90 1.65", "S 3.28 3.38 0.73", "S -3.04 1.42 -1.27", "S 1.20 5.57 -1.29", "Sn 4.94 0.84 1.24", "Sn -4.69 -1.34 -1.42", "S 5.14 1.15 -1.32"], "next_states_found": [{"higher_by_eV": {"HSE06": 0.33}, "net_spin_μB": 0, "structure": "One Sn lies 0.76 Å inwards and 1.18 Å sideways from a site of Sn, with 1 S at 2.51 Å and 2 Sn at 2.92 and 3.01 Å. A site of S is empty, and around it Sn–Sn is 4.87 Å, against 4.16 Å in the perfect sheet. A site of S is empty, and around it Sn–Sn is 3.72 Å, against 3.96 Å in the perfect sheet. Of the host's atoms, these have drawn together: S–Sn from 3.37 to 2.70 Å and S–Sn from 3.37 to 2.76 Å. The sheet bends by 0.5 Å across the cell."}]}, {"charge": 1, "method": "HSE06", "net_spin_μB": 1, "structure": "One Sn lies 0.31 Å inwards and 1.29 Å sideways from a site of S, with 1 S at 2.61 Å and 2 Sn at 2.96 and 2.98 Å. From it, that site's other neighbours are 1 Sn at 3.55 Å. One Sn lies 0.73 Å inwards and 0.89 Å sideways from a site of Sn, with 2 S at 2.55 and 2.63 Å and 1 Sn at 2.96 Å. A site of Sn is empty. A site of S is empty. Of the host's atoms, these have drawn together: S–Sn from 3.37 to 2.80 Å. The sheet bends by 0.4 Å across the cell.", "largest_moments_μB": ["Sn 0.41", "Sn 0.20", "Sn 0.14", "Sn 0.05"], "Bader_charges_e": ["Sn +0.18", "Sn +0.71"], "one_electron_levels_in_the_gap_eV": {"HSE06": ["0.26: up, filled, 77% on Sn, 23% on S", "0.67: up, filled, 79% on Sn, 21% on S", "0.50: down, filled, 78% on Sn, 22% on S", "1.60: down, empty, 82% on Sn, 18% on S"], "r²SCAN+rVV10 with spin–orbit coupling": ["0.17: filled", "0.34: filled", "0.51: filled", "1.15: empty", "1.76: empty"]}, "charge_correction_eV": 0.48, "nearest_atoms": ["Sn -0.09 -0.88 0.62", "Sn -0.46 1.76 -0.65", "S 2.45 -1.49 0.63", "S -2.82 0.65 -0.93", "S -1.07 2.96 1.52", "Sn -3.26 0.41 1.55", "Sn -0.99 -2.32 -1.82", "Sn 2.94 2.83 -1.49", "Sn -3.01 -4.31 1.37", "S 2.72 2.83 1.05", "S -3.10 5.01 -0.91", "Sn 0.83 -4.33 1.07", "S 0.83 5.15 -0.91", "Sn 2.76 -2.23 -1.80", "S -3.04 -3.73 -1.13", "Sn 4.50 0.22 1.19", "Sn -4.91 2.40 -1.32", "S 4.71 0.84 -1.28", "S -5.08 -1.46 1.12", "Sn 0.89 4.70 1.64"], "next_states_found": [{"higher_by_eV": {"HSE06": 0.23}, "net_spin_μB": 1, "structure": "One Sn lies 0.64 Å inwards and 0.16 Å sideways from a site of S, with 1 S at 2.57 Å and 3 Sn at 3.02, 3.06 and 3.31 Å. One Sn lies 0.53 Å inwards and 0.55 Å sideways from a site of S, with 2 S at 2.60 and 2.62 Å and 2 Sn at 3.02 and 3.09 Å. From it, that site's other neighbours are 1 Sn at 3.46 Å. One S lies 0.27 Å inwards and 1.24 Å sideways from a site of S, with 3 Sn at 2.60, 2.62 and 2.65 Å. From it, that site's other neighbours are 1 Sn at 4.18 Å. A site of Sn is empty, and around it S–S is 3.94 Å, against 3.96 Å in the perfect sheet. A site of Sn is empty. Of the host's atoms, these have drawn together: S–Sn from 3.37 to 2.59 Å, S–Sn from 3.37 to 2.65 Å and S–Sn from 3.37 to 2.71 Å. Of the host's atoms, these have drawn apart: S–Sn from 2.66 to 3.23 Å, S–Sn from 2.66 to 3.38 Å and S–Sn from 2.66 to 3.52 Å. The sheet bends by 0.2 Å across the cell."}, {"higher_by_eV": {"HSE06": 0.48}, "net_spin_μB": 1, "structure": "One Sn lies 1.10 Å inwards and 0.55 Å sideways from a site of S, with 2 S at 2.65 Å and 2 Sn at 3.10 and 3.23 Å. From it, that site's other neighbours are 1 Sn at 3.86 Å. One Sn lies 0.25 Å inwards and 0.36 Å sideways from a site of S, with 2 S at 2.60 and 2.62 Å and 3 Sn at 3.03, 3.23 and 3.29 Å. From it, that site's other neighbours are 1 Sn at 3.43 Å. One S lies 0.43 Å inwards and 1.11 Å sideways from a site of S, with 3 Sn at 2.59 (×2) and 2.65 Å. From it, that site's other neighbours are 1 Sn at 4.03 Å. A site of Sn is empty, and around it S–S is 3.76 Å, against 3.96 Å in the perfect sheet. A site of Sn is empty. Of the host's atoms, these have drawn together: S–Sn from 3.37 to 2.62 Å, S–Sn from 3.37 to 2.65 Å and S–Sn from 3.37 to 2.78 Å. Of the host's atoms, these have drawn apart: S–Sn from 2.66 to 3.17 Å, S–Sn from 2.66 to 3.37 Å and S–Sn from 2.66 to 3.39 Å. The sheet bends by 0.4 Å across the cell."}]}, {"charge": 0, "method": "HSE06", "net_spin_μB": 0, "structure": "One Sn lies 0.94 Å inwards and 1.26 Å sideways from a site of S, with 1 S at 2.73 Å and 3 Sn at 2.95, 2.97 and 3.02 Å. A site of Sn is empty. A site of S is empty, and around it Sn–Sn is 3.84 Å, against 3.96 Å in the perfect sheet. Of the host's atoms, these have drawn together: S–Sn from 3.37 to 2.78 Å. The sheet bends by 0.4 Å across the cell.", "Bader_charges_e": ["Sn +0.01"], "one_electron_levels_in_the_gap_eV": {"HSE06": ["0.43: filled, 78% on Sn, 22% on S", "0.72: filled, 80% on Sn, 20% on S"], "r²SCAN+rVV10 with spin–orbit coupling": ["0.33 (×2): filled", "0.56 (×2): filled"]}, "nearest_atoms": ["Sn -0.32 -0.32 -0.04", "Sn -0.86 2.38 -1.16", "S 2.22 -1.07 0.61", "Sn -2.81 0.43 1.50", "Sn -1.09 -2.09 -2.28", "Sn 2.90 3.16 -1.41", "S -3.04 0.95 -1.00", "Sn -3.07 -3.92 1.27", "S 2.69 3.19 1.11", "Sn 0.71 -3.89 0.97", "S -1.21 3.25 1.29", "Sn 2.61 -1.75 -1.80", "Sn 4.36 0.52 1.20", "S -3.08 -3.48 -1.25", "S -5.03 -1.29 1.03", "S 4.67 1.20 -1.25", "S 0.82 -3.74 -1.60"], "next_states_found": [{"higher_by_eV": {"HSE06": 0.04}, "net_spin_μB": 0, "structure": "One Sn lies 0.53 Å inwards and 0.24 Å sideways from a site of S, with 1 S at 2.60 Å and 4 Sn at 2.98, 3.04 (×2) and 3.25 Å. One Sn lies 0.60 Å inwards and 0.58 Å sideways from a site of S, with 2 S at 2.60 and 2.63 Å and 2 Sn at 3.03 and 3.09 Å. From it, that site's other neighbours are 1 Sn at 3.47 Å. One S lies 0.25 Å inwards and 1.15 Å sideways from a site of S, with 3 Sn at 2.60 and 2.63 (×2) Å. From it, that site's other neighbours are 1 Sn at 4.10 Å. A site of Sn is empty, and around it S–S is 4.08 Å, against 3.96 Å in the perfect sheet. A site of Sn is empty. Of the host's atoms, these have drawn together: S–Sn from 3.37 to 2.61 Å, S–Sn from 3.37 to 2.68 Å, S–Sn from 3.37 to 2.71 Å and S–Sn from 3.37 to 2.76 Å (×2). Of the host's atoms, these have drawn apart: S–Sn from 2.66 to 3.17 Å, S–Sn from 2.66 to 3.23 Å, S–Sn from 2.66 to 3.44 Å and S–Sn from 2.66 to 3.45 Å. The sheet bends by 0.2 Å across the cell."}, {"higher_by_eV": {"HSE06": 0.29}, "net_spin_μB": 0, "structure": "One Sn lies 0.41 Å inwards and 0.30 Å sideways from a site of S, with 1 S at 2.59 Å and 4 Sn at 2.97, 3.01, 3.03 and 3.25 Å. One Sn lies 0.67 Å inwards and 0.73 Å sideways from a site of S, with 1 S at 2.57 Å and 3 Sn at 2.97, 3.05 and 3.15 Å. From it, that site's other neighbours are 1 Sn at 3.73 Å. A site of Sn is empty, and around it S–S is 4.09 Å, against 3.96 Å in the perfect sheet. A site of Sn is empty. Of the host's atoms, these have drawn together: S–Sn from 3.37 to 2.67 Å, S–Sn from 3.37 to 2.71 Å, S–Sn from 3.37 to 2.72 Å and S–Sn from 3.37 to 2.75 Å. Of the host's atoms, these have drawn apart: S–Sn from 2.66 to 3.17 Å, S–Sn from 2.66 to 3.26 Å and S–Sn from 2.66 to 3.48 Å. The sheet bends by 0.2 Å across the cell."}]}, {"charge": -1, "method": "HSE06", "net_spin_μB": 1, "structure": "One Sn lies 0.50 Å inwards and 0.28 Å sideways from a site of S, with 1 S at 2.61 Å and 4 Sn at 2.94, 2.98, 3.01 and 3.25 Å. One Sn lies 0.39 Å inwards and 0.85 Å sideways from a site of S, with 1 S at 2.60 Å and 3 Sn at 2.94, 3.11 and 3.16 Å. From it, that site's other neighbours are 1 Sn at 3.51 Å. A site of Sn is empty, and around it S–S is 4.13 Å, against 3.96 Å in the perfect sheet. A site of Sn is empty. Of the host's atoms, these have drawn together: S–Sn from 3.37 to 2.66 Å, S–Sn from 3.37 to 2.70 Å and S–Sn from 3.37 to 2.75 Å. Of the host's atoms, these have drawn apart: S–Sn from 2.66 to 3.15 Å, S–Sn from 2.66 to 3.27 Å and S–Sn from 2.66 to 3.47 Å. The sheet bends by 0.3 Å across the cell.", "largest_moments_μB": ["Sn 0.48", "Sn 0.13", "S 0.07", "Sn 0.06"], "Bader_charges_e": ["Sn +0.19", "Sn +0.16"], "one_electron_levels_in_the_gap_eV": {"HSE06": ["0.20: up, filled, 72% on Sn, 28% on S", "0.44: up, filled, 72% on Sn, 28% on S", "0.77: up, filled, 74% on Sn, 26% on S", "2.10: up, empty, 73% on Sn, 27% on S", "0.25: down, filled, 73% on Sn, 27% on S", "0.51: down, filled, 73% on Sn, 27% on S", "1.68: down, empty, 74% on Sn, 26% on S", "2.17: down, empty, 73% on Sn, 27% on S"], "r²SCAN+rVV10 with spin–orbit coupling": ["0.05: filled", "0.11: filled", "0.40: filled", "0.48: filled", "0.60: filled", "1.26: empty", "1.69: empty", "1.73: empty"]}, "charge_correction_eV": 0.5, "nearest_atoms": ["Sn -1.05 -0.85 0.67", "Sn 0.99 0.78 -0.67", "S -2.69 -2.32 -0.74", "Sn 2.78 3.20 -1.47", "S 2.76 -0.51 0.73", "Sn -2.95 1.20 1.68", "Sn -1.11 3.55 -1.09", "Sn 0.85 -3.07 1.40", "Sn 3.00 -1.43 -1.70", "S 1.30 -3.31 -1.13", "Sn -2.99 -3.27 1.65", "S 2.93 3.78 1.03", "S -0.92 3.87 1.40", "S -2.99 1.79 -0.84", "Sn 4.78 1.11 1.30", "Sn -4.81 -0.84 -1.25", "S 4.89 1.66 -1.20"], "next_states_found": [{"higher_by_eV": {"HSE06": 0.14}, "net_spin_μB": 1, "structure": "One Sn lies 0.49 Å inwards and 0.23 Å sideways from a site of S, with 1 S at 2.61 Å and 4 Sn at 2.95, 2.97, 3.06 and 3.26 Å. One Sn lies 0.33 Å inwards and 0.62 Å sideways from a site of S, with 1 S at 2.60 Å and 3 Sn at 2.95, 3.06 and 3.18 Å. One S lies 0.36 Å inwards and 1.02 Å sideways from a site of S, with 3 Sn at 2.58, 2.60 and 2.62 Å. From it, that site's other neighbours are 1 Sn at 3.89 Å. A site of Sn is empty, and around it S–S is 3.97 Å, against 3.96 Å in the perfect sheet. A site of Sn is empty. Of the host's atoms, these have drawn together: S–Sn from 3.37 to 2.65 Å, S–Sn from 3.37 to 2.68 Å, S–Sn from 3.37 to 2.70 Å, S–Sn from 3.37 to 2.73 Å (×2) and S–Sn from 3.37 to 2.74 Å (×2), among others. Of the host's atoms, these have drawn apart: S–Sn from 2.66 to 3.12 Å, S–Sn from 2.66 to 3.21 Å, S–Sn from 2.66 to 3.24 Å, S–Sn from 2.66 to 3.25 Å and S–Sn from 2.66 to 3.35 Å (×2), among others. The sheet bends by 0.2 Å across the cell."}, {"higher_by_eV": {"HSE06": 0.18}, "net_spin_μB": 1, "structure": "One Sn lies 0.80 Å inwards and 0.33 Å sideways from a site of S, with 2 S at 2.65 and 2.91 Å and 4 Sn at 2.95, 3.14, 3.23 and 3.33 Å. One Sn lies 0.19 Å outwards and 0.68 Å sideways from a site of S, with 1 S at 2.63 Å and 4 Sn at 2.95 (×2), 3.07 and 3.19 Å. One S lies 0.59 Å inwards and 1.05 Å sideways from a site of S, with 3 Sn at 2.59 (×2) and 2.63 Å. From it, that site's other neighbours are 1 Sn at 3.95 Å. A site of Sn is empty, and around it S–S is 3.70 Å, against 3.96 Å in the perfect sheet. A site of Sn is empty. Of the host's atoms, these have drawn together: S–Sn from 3.37 to 2.67 Å, S–Sn from 3.37 to 2.69 Å (×2), S–Sn from 3.37 to 2.70 Å (×2), S–Sn from 3.37 to 2.73 Å and S–Sn from 3.37 to 2.77 Å. Of the host's atoms, these have drawn apart: S–Sn from 2.66 to 3.17 Å, S–Sn from 2.66 to 3.30 Å, S–Sn from 2.66 to 3.32 Å (×3) and S–Sn from 2.66 to 3.36 Å. The sheet bends by 0.4 Å across the cell."}]}, {"charge": -2, "method": "HSE06", "net_spin_μB": 0, "structure": "One Sn lies 0.54 Å inwards and 0.25 Å sideways from a site of S, with 1 S at 2.62 Å and 4 Sn at 2.93, 2.96, 3.00 and 3.26 Å. One Sn lies 0.14 Å inwards and 0.97 Å sideways from a site of S, with 1 S at 2.65 Å and 4 Sn at 2.93, 2.95, 3.12 and 3.16 Å. A site of Sn is empty, and around it S–S is 4.11 Å, against 3.96 Å in the perfect sheet. A site of Sn is empty. Of the host's atoms, these have drawn together: S–Sn from 3.37 to 2.65 Å, S–Sn from 3.37 to 2.70 Å and S–Sn from 3.37 to 2.77 Å. Of the host's atoms, these have drawn apart: S–Sn from 2.66 to 3.13 Å, S–Sn from 2.66 to 3.25 Å and S–Sn from 2.66 to 3.46 Å. The sheet bends by 0.3 Å across the cell.", "Bader_charges_e": ["Sn +0.19", "Sn -0.03"], "one_electron_levels_in_the_gap_eV": {"HSE06": ["0.23: filled, 73% on Sn, 27% on S", "0.51: filled, 72% on Sn, 28% on S", "0.70: filled, 75% on Sn, 25% on S", "2.00: empty, 77% on Sn, 23% on S"], "r²SCAN+rVV10 with spin–orbit coupling": ["0.11 (×2): filled", "0.43 (×2): filled", "0.59 (×2): filled", "1.56 (×2): empty"]}, "charge_correction_eV": 2.01, "nearest_atoms": ["Sn -1.03 -0.80 0.58", "Sn 0.94 0.69 -1.01", "S -2.68 -2.32 -0.77", "Sn 2.77 3.15 -1.58", "Sn -0.90 3.25 -1.11", "S 2.74 -0.48 0.54", "Sn -2.95 1.18 1.66", "Sn 2.87 -1.34 -1.92", "Sn 0.91 -2.98 1.32", "S 1.29 -3.29 -1.21", "Sn -2.94 -3.23 1.63", "S 2.93 3.78 0.90", "S -0.92 3.89 1.33", "S -3.00 1.74 -0.86", "Sn 4.75 1.09 1.18", "Sn -4.81 -0.85 -1.28", "S 4.91 1.67 -1.31"], "next_states_found": [{"higher_by_eV": {"HSE06": 0.06}, "net_spin_μB": 0, "structure": "One Sn lies 0.47 Å inwards and 0.20 Å sideways from a site of S, with 1 S at 2.63 Å and 4 Sn at 2.92, 2.97, 3.02 and 3.28 Å. One Sn lies 0.13 Å inwards and 0.72 Å sideways from a site of S, with 1 S at 2.64 Å and 3 Sn at 2.89, 2.92 and 3.01 Å. One S lies 0.53 Å inwards and 0.93 Å sideways from a site of S, with 3 Sn at 2.59 (×2) and 2.64 Å. From it, that site's other neighbours are 1 Sn at 3.92 Å. A site of Sn is empty, and around it S–S is 4.00 Å, against 3.96 Å in the perfect sheet. A site of Sn is empty. Of the host's atoms, these have drawn together: S–Sn from 3.37 to 2.68 Å, S–Sn from 3.37 to 2.72 Å, S–Sn from 3.37 to 2.78 Å and S–Sn from 3.37 to 2.80 Å. Of the host's atoms, these have drawn apart: S–Sn from 2.66 to 3.15 Å (×2) and S–Sn from 2.66 to 3.37 Å. The sheet bends by 0.3 Å across the cell."}, {"higher_by_eV": {"HSE06": 0.36}, "net_spin_μB": 0, "structure": "One Sn lies 0.32 Å outwards and 0.94 Å sideways from a site of S, with 1 S at 2.67 Å and 2 Sn at 3.03 Å. A site of S is empty, and around it Sn–Sn is 3.10, 3.18 and 3.44 Å, against 3.96 and 4.16 Å in the perfect sheet. A site of Sn is empty, and around it S–S is 3.52 Å, against 3.66 Å in the perfect sheet. Of the host's atoms, these have drawn together: S–Sn from 3.37 to 2.77 Å, Sn–Sn from 4.16 to 3.10 Å and Sn–Sn from 4.16 to 3.18 Å. The sheet bends by 0.4 Å across the cell."}]}], "lowest_neutral_shapes_of_the_search": [{"method": "r²SCAN+rVV10, roughly, in the small cell", "above_the_lowest_eV": 0.0, "net_spin_μB": 0, "structure": "One Sn lies 0.48 Å inwards and 0.24 Å sideways from a site of S, with 1 S at 2.60 Å and 4 Sn at 2.98, 3.01, 3.03 and 3.24 Å. One Sn lies 0.61 Å inwards and 0.51 Å sideways from a site of S, with 2 S at 2.60 Å and 3 Sn at 3.03, 3.08 and 3.26 Å. From it, that site's other neighbours are 1 Sn at 3.34 Å. One S lies 0.18 Å inwards and 1.12 Å sideways from a site of S, with 3 Sn at 2.60 (×2) and 2.64 Å. From it, that site's other neighbours are 1 Sn at 3.80 Å. A site of Sn is empty, and around it S–S is 4.13 Å, against 3.96 Å in the perfect sheet. A site of Sn is empty. Of the host's atoms, these have drawn together: S–Sn from 3.31 to 2.57 Å, S–Sn from 3.31 to 2.61 Å and S–Sn from 3.31 to 2.63 Å. Of the host's atoms, these have drawn apart: S–Sn from 2.67 to 3.40 Å and S–Sn from 2.67 to 3.60 Å."}, {"method": "r²SCAN+rVV10, roughly, in the small cell", "above_the_lowest_eV": 0.66, "net_spin_μB": 0, "structure": "One Sn lies 0.52 Å inwards and 0.73 Å sideways from a site of S, with 1 S at 2.63 Å and 4 Sn at 3.01 (×2), 3.04 and 3.20 Å. From it, that site's other neighbours are 1 Sn at 3.39 Å. One S lies 0.77 Å inwards and 1.27 Å sideways from a site of S, with 4 Sn at 2.61, 2.63, 2.77 and 2.87 Å. One Sn lies 0.53 Å inwards and 1.24 Å sideways from a site of Sn, with 2 S at 2.59 and 2.77 Å and 1 Sn at 3.04 Å. From it, that site's other neighbours are 1 S at 3.60 Å. A site of Sn is empty. A site of S is empty. Of the host's atoms, these have drawn together: S–Sn from 3.31 to 2.79 Å. The sheet bends by 0.2 Å across the cell."}, {"method": "r²SCAN+rVV10, roughly, in the small cell", "above_the_lowest_eV": 0.67, "net_spin_μB": 0, "structure": "One Sn lies 0.78 Å inwards and 1.20 Å sideways from a site of S, with 1 S at 2.73 Å and 3 Sn at 2.92, 2.94 and 3.04 Å. A site of Sn is empty. A site of S is empty, and around it Sn–Sn is 3.60 Å, against 3.96 Å in the perfect sheet. Of the host's atoms, these have drawn together: S–Sn from 3.31 to 2.75 Å. The sheet bends by 0.3 Å across the cell."}, {"method": "r²SCAN+rVV10, roughly, in the small cell", "above_the_lowest_eV": 0.68, "net_spin_μB": 0, "structure": "One Sn lies 0.72 Å inwards and 0.84 Å sideways from a site of S, with 1 S at 2.62 Å and 4 Sn at 2.97, 3.03, 3.07 and 3.23 Å. From it, that site's other neighbours are 1 Sn at 3.58 Å. One Sn lies 0.25 Å inwards and 1.26 Å sideways from a site of Sn, with 2 S at 2.59 and 2.74 Å and 1 Sn at 2.97 Å. From it, that site's other neighbours are 1 S at 3.84 Å. A site of Sn is empty. A site of S is empty. Of the host's atoms, these have drawn together: S–Sn from 3.31 to 2.72 Å. The sheet bends by 0.2 Å across the cell."}], "run_times": ["r²SCAN+rVV10 single point in our DFT code (48 atoms): 20 s on 4 vCPUs (AMD EPYC).", "r²SCAN+rVV10 rough relaxations of the search, up to eight in turn, in our DFT code, 20 runs (46 atoms): 40 to 1,726 s each on 4 vCPUs (AMD EPYC, Intel Xeon).", "relaxations with a learned potential, and not DFT (46 atoms): 15 s on one shared H100.", "relaxations with the learned potential PET-MAD, and not DFT (46 atoms): 98 s on 16 vCPUs (Intel Xeon).", "r²SCAN+rVV10 single point in our DFT code, 7 runs (98 to 100 atoms): 27 to 143 s each on 16 vCPUs (AMD EPYC, Intel Xeon).", "r²SCAN+rVV10 relaxation in our DFT code, 13 runs (98 atoms): 98 to 631 s each on 16 vCPUs (AMD EPYC, AMD EPYC 9755, Intel Xeon).", "HSE06 single point in our DFT code (100 atoms): 14 s on one H100.", "HSE06 relaxation in our DFT code, 20 runs (98 atoms): 151 to 2,553 s each on 16 vCPUs (AMD EPYC, Intel Xeon, Intel Xeon 6975P-C).", "HSE06 relaxation in our DFT code, 5 runs (98 atoms): 14 to 29 s each on one H100.", "HSE06 search for a lower electronic state in our DFT code, 6 runs (98 atoms): 28 to 36 s each on one H100.", "r²SCAN+rVV10 search for a lower electronic state in our DFT code, 6 runs (98 atoms): 136 to 409 s each on 16 vCPUs (Intel Xeon).", "screened hybrid single point in our DFT code (100 atoms): 29 s on one H100.", "screened hybrid single point with a search for a lower electronic state in our DFT code, 5 runs (98 atoms): 35 to 82 s each on one H100.", "rev-vdW-DF2 single point in our DFT code (100 atoms): 29 s on 16 vCPUs (AMD EPYC).", "rev-vdW-DF2 relaxation with a search for a lower electronic state in our DFT code, 5 runs (98 atoms): 126 to 638 s each on 16 vCPUs (AMD EPYC, Intel Xeon).", "r²SCAN+rVV10 spin–orbit single point in our DFT code (100 atoms): 15 s on one H200.", "r²SCAN+rVV10 spin–orbit single point with a search for a lower electronic state in our DFT code, 5 runs (98 atoms): 11 to 29 s each on one H100."]}